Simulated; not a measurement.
{"formula": "Ir2HfSi", "space_group": "Cmcm", "property": "Bader charges", "method": {"name": "r²SCAN, with Bader's analysis of the density", "program": "our DFT code", "known_error": "In our tests on over 100 crystals, our DFT code's and VASP's mean charges of an element differed by 0.01 e in the median, and by about 0.3 e at most, in perchlorates, where our DFT code's match a calculation with all the electrons."}, "notes": ["A Bader charge is not an oxidation state: in a salt it's usually smaller, and in an alloy it also counts how the atoms share the space.", "Our own script averages the atoms' charges, and gives any maximum of the density on a bond between two like atoms of a non-metal or metalloid to those atoms.", "Electrons between the atoms, as in an electride, count as an atom's unless the density has a maximum there.", "The values leave out spin–orbit coupling."], "structure": {"cell": {"a": 3.679, "b": 9.636, "c": 6.909}, "sites": [["Ir", "8f", 0, 0.1385, 0.0467], ["Hf", "4c", 0, 0.4437, 0.25], ["Si", "4c", 0, 0.7262, 0.25]], "relaxed_in": "r²SCAN", "starting_structure": "a calculated one from the Open Quantum Materials Database"}, "values": {"mean_charges_e": {"Ir": -1.37, "Hf": 1.86, "Si": 0.87}, "mean_basin_volumes_Å3": {"Ir": 19.8, "Hf": 12.3, "Si": 9.4}}, "ground_state": {"method": "r²SCAN", "program": "our DFT code", "energy_above_hull_meV_per_atom": 23, "magnetic_order": "none"}, "run_times": {"this_property": ["Our DFT code, r²SCAN single point with Bader charges (8 atoms, 750 k-points): 48 s on 4 vCPUs (AMD EPYC)."]}}